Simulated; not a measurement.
{"series": "recombinative desorption, as the site changes (reaction: Cl* + H* → HCl(g); crystal: Si; face: (001)-2×1; cover of the other sites: H; a guest atom: with one C atom just under the site)", "what_changes": "the site", "about": "These values are gathered from the members' own records, and the series may have further members that aren't given here. A pair of members is compared in the methods that have both. The methods disagree on it if two put it in opposite orders, each by more than any stated margin, and it's otherwise too close to tell if one is within that margin. Signs are counted likewise. A percentage is null where the mean size is within the margin. Agreement between methods doesn't show that they're right.", "quantities": [{"quantity": "the largest rise on the whole way from the reactants to the products, any desorption included, in eV", "methods_and_checks": ["Plane-wave PAW DFT on slabs in the DFT code, with no zero-point terms. A learned potential proposed the structures, r²SCAN+rVV10 converged them, and any other method is a single point on those. This sort of step missed our check against measurements. Against 6 measured barriers to the desorption of H₂ from Si, Ge and diamond, and of HCl and HBr from Ge, with zero-point terms added and the lowest of our mechanisms for each, r²SCAN+rVV10 was off by 0.33 eV on average (15% of their mean size), and too high in 4. On the same structures the error was 0.34 eV (15%) in HSE06-D3(BJ), 0.43 eV (19%) in rev-vdW-DF2, 0.49 eV (21%) in RPBE. Of 8 differences over 0.3 eV between those cases, r²SCAN+rVV10 had the right sign in 8, and was off by 0.63 eV (39%) on average. Most of the references rest on desorption peaks with an assumed prefactor, and are uncertain by about 15%. The largest misses, on diamond, are each for one mechanism. RPBE has no dispersion term, so can put a state that dispersion binds, as it does a large adsorbed molecule, far too high. The methods' agreement is therefore also counted without it. A value “on a cluster” is a hybrid's on the slab, corrected to the named method on a cluster that is cut from it, and so isn't independent of that hybrid's."], "members": [{"member": "at neighbouring atoms of two dimers in one row (Si–Cl and Si–H)", "note": "Its own record lists a doubt.", "r²SCAN+rVV10": 3.27, "HSE06-D3(BJ)": 3.29, "rev-vdW-DF2": 3.18, "RPBE": 2.79}, {"member": "at the two atoms of one dimer (Si–Cl and Si–H)", "note": "No saddle was found.", "r²SCAN+rVV10": 3.16, "CCSD(T) on a cluster": 3.14, "HSE06-D3(BJ)": 3.16, "rev-vdW-DF2": 2.9, "RPBE": 2.49, "ωB97M-V on a cluster": 3.24}], "agreement": {"margin": 0.03, "all methods but RPBE and CCSD(T) on a cluster and ωB97M-V on a cluster": {"on_each_member's_sign": {"agree": 2, "disagree": 0}, "on_each_pair's_order": {"agree": 1, "disagree": 0}}, "all methods": {"on_each_member's_sign": {"agree": 2, "disagree": 0}, "on_each_pair's_order": {"agree": 1, "disagree": 0}}, "HSE06-D3(BJ) against r²SCAN+rVV10": {"on_each_member's_sign": {"agree": 2, "disagree": 0}, "on_each_pair's_order": {"agree": 1, "disagree": 0}, "mean_difference": 0.01, "mean_absolute_difference_as_percent_of_the_mean_size": 0.3, "mean_absolute_difference_in_changes_between_members_as_percent_of_their_mean_size": 18.2}, "rev-vdW-DF2 against r²SCAN+rVV10": {"on_each_member's_sign": {"agree": 2, "disagree": 0}, "on_each_pair's_order": {"agree": 1, "disagree": 0}, "mean_difference": -0.175, "mean_absolute_difference_as_percent_of_the_mean_size": 5.4, "mean_absolute_difference_in_changes_between_members_as_percent_of_their_mean_size": 154.5}, "RPBE against r²SCAN+rVV10": {"on_each_member's_sign": {"agree": 2, "disagree": 0}, "on_each_pair's_order": {"agree": 1, "disagree": 0}, "mean_difference": -0.575, "mean_absolute_difference_as_percent_of_the_mean_size": 17.9, "mean_absolute_difference_in_changes_between_members_as_percent_of_their_mean_size": 172.7}}}, {"quantity": "the reaction energy, in eV", "methods_and_checks": ["Plane-wave PAW DFT on slabs in the DFT code, with no zero-point terms. A learned potential proposed the structures, r²SCAN+rVV10 converged them, and any other method is a single point on those. This sort of step missed our check against measurements. Against 6 measured barriers to the desorption of H₂ from Si, Ge and diamond, and of HCl and HBr from Ge, with zero-point terms added and the lowest of our mechanisms for each, r²SCAN+rVV10 was off by 0.33 eV on average (15% of their mean size), and too high in 4. On the same structures the error was 0.34 eV (15%) in HSE06-D3(BJ), 0.43 eV (19%) in rev-vdW-DF2, 0.49 eV (21%) in RPBE. Of 8 differences over 0.3 eV between those cases, r²SCAN+rVV10 had the right sign in 8, and was off by 0.63 eV (39%) on average. Most of the references rest on desorption peaks with an assumed prefactor, and are uncertain by about 15%. The largest misses, on diamond, are each for one mechanism. RPBE has no dispersion term, so can put a state that dispersion binds, as it does a large adsorbed molecule, far too high. The methods' agreement is therefore also counted without it. A value “on a cluster” is a hybrid's on the slab, corrected to the named method on a cluster that is cut from it, and so isn't independent of that hybrid's."], "members": [{"member": "at neighbouring atoms of two dimers in one row (Si–Cl and Si–H)", "note": "Its own record lists a doubt.", "r²SCAN+rVV10": 3.27, "HSE06-D3(BJ)": 3.29, "rev-vdW-DF2": 3.18, "RPBE": 2.77}, {"member": "at the two atoms of one dimer (Si–Cl and Si–H)", "r²SCAN+rVV10": 3.16, "CCSD(T) on a cluster": 3.14, "HSE06-D3(BJ)": 3.16, "rev-vdW-DF2": 2.9, "RPBE": 2.49, "ωB97M-V on a cluster": 3.24}], "agreement": {"margin": 0.03, "all methods but RPBE and CCSD(T) on a cluster and ωB97M-V on a cluster": {"on_each_member's_sign": {"agree": 2, "disagree": 0}, "on_each_pair's_order": {"agree": 1, "disagree": 0}}, "all methods": {"on_each_member's_sign": {"agree": 2, "disagree": 0}, "on_each_pair's_order": {"agree": 1, "disagree": 0}}, "HSE06-D3(BJ) against r²SCAN+rVV10": {"on_each_member's_sign": {"agree": 2, "disagree": 0}, "on_each_pair's_order": {"agree": 1, "disagree": 0}, "mean_difference": 0.01, "mean_absolute_difference_as_percent_of_the_mean_size": 0.3, "mean_absolute_difference_in_changes_between_members_as_percent_of_their_mean_size": 18.2}, "rev-vdW-DF2 against r²SCAN+rVV10": {"on_each_member's_sign": {"agree": 2, "disagree": 0}, "on_each_pair's_order": {"agree": 1, "disagree": 0}, "mean_difference": -0.175, "mean_absolute_difference_as_percent_of_the_mean_size": 5.4, "mean_absolute_difference_in_changes_between_members_as_percent_of_their_mean_size": 154.5}, "RPBE against r²SCAN+rVV10": {"on_each_member's_sign": {"agree": 2, "disagree": 0}, "on_each_pair's_order": {"agree": 1, "disagree": 0}, "mean_difference": -0.585, "mean_absolute_difference_as_percent_of_the_mean_size": 18.2, "mean_absolute_difference_in_changes_between_members_as_percent_of_their_mean_size": 154.5}}}]}